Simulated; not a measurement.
{"material": "Nb(110) on Zr-ended SrZrO₃(101) (orthorhombic perovskite structure)", "family": "metal films on oxides and halides", "design": {"metal": "Nb(110)", "substrate": "SrZrO3(101):Zr"}, "interface": "Nb(110) on Zr-ended SrZrO₃(101) (orthorhombic perovskite structure)", "metal_structure": "bcc", "model": "A clean film on a clean face, at 0 K. It is strained to a common cell with at least six of its atoms to a layer, and never to a smaller one or a multiple of that, even where the two lattices match, so it usually meets the face at many different sites. The work of adhesion is the work to part them, or twice the metal's surface energy if that is less. The contact angle follows from it by the Young–Dupré equation.", "method": "r²SCAN+rVV10 with PAW at 450 eV, in the DFT code. The learned potential PET-MAD searched for the face's reconstruction and the film's placing, and DFT relaxed the lowest that it found, with the ceramic's lower half held and the film's outer layers rigid. There is no dipole correction. Each material's crystal and surface energy, and an insulator's band edges, were calculated once beforehand, and aren't among this design's timed runs.", "check_against_measurements": {"summary": "The work of adhesion was compared with published wetting, mostly read at second hand (Harding 1970, Ogino 1973, Li 1992, Gladkikh 2015, and others). Nearly all is of liquid drops, whose works were divided by 0.78, the median ratio of the liquids' measured tensions to the calculated surface energies. On 46 pairs, changes were 0.73 J/m² off, against 0.84 for predicting none, but changes of substrate alone were no better than predicting none, and Fe, Co and Ni on silica came out about 1 J/m² too low. So the least change is supported only for a change of metal. A single contact angle, fitted to all pairs, does better, at 0.60. Pairs that reacted in the laboratory were left out, though some are allowed here, such as Ti on MgO. The angle was not scored, and the height and the barrier are unchecked. Three pairs that were found later, on Y₂O₃ and BaTiO₃, were missed by 0.4 to 0.6 J/m², and leave those figures nearly as they are. Only 16 of the listed crystals were compared, so the rest are unchecked, as are films of Sb, Bi and compounds.", "properties": {"work of adhesion": {"bar": "missed, with an error in a change of 0.73 J/m² where at most 0.45 was allowed, and 73% of signs right where 80% were needed", "least_change_taken_as_resolved": "0.8 J/m²"}}, "failed": {"a work of adhesion's change between two substrates": "an error in a change of 0.68 J/m², against a bar of 0.45 and 0.60 for predicting no change"}}, "warnings": ["This face's ending names its highest atoms, or an ionic crystal's highest cation, which needn't make up its whole outer plane."], "work_of_adhesion_J_per_m2": 1.8, "work_to_part_J_per_m2": 1.8, "work_to_part_before_sides_relax_J_per_m2": 2.93, "work_to_part_by_PET_MAD_J_per_m2": 1.42, "given_back_as_sides_relax_J_per_m2": {"film": 0.33, "ceramic": 0.8}, "contact_angle_degrees": 106, "metal_surface_energy_J_per_m2": 2.48, "ceramic_surface_energy_mean_of_both_faces_J_per_m2": 1.44, "first_layer_above_highest_ceramic_atom_angstrom": 1.74, "first_layer_to_nearest_ceramic_atom": {"Nb–Sr": {"least_angstrom": 4.43, "mean_angstrom": 4.87, "film_atoms": 9, "film_atoms_near_the_least": 4, "near_means_within_angstrom": 0.35}, "Nb–O": {"least_angstrom": 2.07, "mean_angstrom": 2.65, "film_atoms": 9, "film_atoms_near_the_least": 6, "near_means_within_angstrom": 0.35}, "Nb–Zr": {"least_angstrom": 2.84, "mean_angstrom": 3.18, "film_atoms": 9, "film_atoms_near_the_least": 6, "near_means_within_angstrom": 0.35}}, "in_the_top_angstrom_of_a_cell_of_the_bare_face": "8 O and 4 Zr", "area_angstrom2": 67.2, "film_principal_strains": [0.0143, -0.0419], "angle_as_laid_between_film_shortest_in_plane_bond_and_face_shortest_repeat_degrees": 0.0, "k_mesh": [3, 3, 1], "electron_barrier_with_HSE06_edges_eV": 1.38, "ceramic_HSE06_gap_on_its_mesh_eV": 5.34, "barrier_range_over_the_middle_atoms_eV": 0.65, "barrier_definition": "The bulk's HSE06 conduction edge, lined up on the electrostatic potential at the slab's middle atoms, less the slab's r²SCAN+rVV10 Fermi level. The range is the span of those atoms' line-ups. That span is between single sites of a thin, relaxed slab, and isn't the mean's error. In 173 test designs the innermost atoms alone moved the mean by at most about 0.25 eV.", "bulk_HSE06_and_r2SCAN_edges_seconds_on_16_CPUs": 61, "crystals": ["SrZrO₃ is indexed in Pnma, with a = 5.824 Å, b = 8.187 Å, c = 5.776 Å, as DFT relaxed it. It started from the Crystallography Open Database's entry 1528398, which PET-MAD relaxed first."], "structure_relaxed_by_PET_MAD": {"cell_angstrom": [[0.0, 8.187, 0.0], [-8.203, 0.0, 0.0], [0.0, 0.0, 26.909]], "elements": ["Sr", "Sr", "O", "O", "O", "O", "Sr", "Sr", "O", "O", "O", "O", "Zr", "Zr", "Zr", "Zr", "O", "O", "O", "O", "Sr", "Sr", "O", "O", "O", "O", "Sr", "Sr", "O", "O", "O", "O", "Zr", "Zr", "Zr", "Zr", "O", "O", "O", "O", "Nb", "Nb", "Nb", "Nb", "Nb", "Nb", "Nb", "Nb", "Nb", "Nb", "Nb", "Nb", "Nb", "Nb", "Nb", "Nb", "Nb", "Nb", "Nb", "Nb", "Nb", "Nb", "Nb", "Nb", "Nb", "Nb", "Nb", "Nb", "Nb", "Nb", "Nb", "Nb", "Nb", "Nb", "Nb", "Nb"], "positions_angstrom": [[-2.002, 6.142, 5.512], [-6.499, 6.141, 5.531], [-3.818, 3.743, 5.502], [-3.817, 0.35, 5.502], [-0.202, 4.5, 5.5], [-0.201, 7.784, 5.501], [-5.771, 2.047, 5.718], [-1.976, 2.047, 5.717], [-7.9, 2.047, 7.051], [-6.089, 4.44, 7.231], [-6.089, 7.843, 7.231], [-3.619, 6.141, 7.321], [-8.147, 0.014, 7.489], [-8.147, 4.08, 7.488], [-4.026, 8.182, 7.489], [-4.026, 4.1, 7.489], [-4.418, 2.047, 7.766], [-1.981, 3.769, 7.832], [-1.981, 0.325, 7.832], [-0.16, 6.141, 7.92], [-6.142, 6.129, 9.53], [-2.185, 6.115, 9.456], [-7.814, 3.75, 9.612], [-7.767, 0.385, 9.646], [-4.354, 4.41, 9.624], [-4.329, 7.808, 9.602], [-1.807, 2.055, 9.649], [-5.92, 2.072, 9.766], [-3.768, 2.029, 11.057], [-1.95, 4.274, 11.12], [-1.886, 7.997, 11.085], [-7.688, 6.173, 11.732], [-3.874, 8.213, 11.563], [-8.104, 0.019, 11.666], [-8.169, 4.153, 11.597], [-3.952, 4.003, 11.673], [-0.312, 2.11, 12.494], [-6.117, 3.637, 11.902], [-5.972, 0.49, 11.936], [-4.315, 6.117, 11.981], [-5.736, 8.828, 13.995], [-4.671, 6.151, 14.029], [-3.814, 11.611, 14.612], [-8.388, 8.979, 14.391], [-7.502, 6.148, 14.075], [-6.381, 11.64, 13.969], [-2.946, 8.863, 14.528], [-10.152, 6.136, 14.286], [-9.296, 11.583, 14.267], [-4.773, 10.233, 16.703], [-3.855, 7.508, 16.642], [-2.896, 4.836, 16.683], [-7.452, 10.25, 16.622], [-6.564, 7.503, 16.603], [-5.673, 4.813, 16.617], [-10.166, 10.252, 16.725], [-9.268, 7.468, 16.686], [-8.339, 4.787, 16.602], [-5.642, 8.883, 19.079], [-4.731, 6.154, 19.079], [-3.819, 11.612, 19.079], [-8.376, 8.883, 19.079], [-7.465, 6.154, 19.079], [-6.554, 11.612, 19.079], [-2.908, 8.883, 19.079], [-10.199, 6.154, 19.079], [-9.288, 11.612, 19.079], [-4.731, 10.248, 21.409], [-3.819, 7.519, 21.409], [-2.908, 4.789, 21.409], [-7.465, 10.248, 21.409], [-6.554, 7.519, 21.409], [-5.642, 4.789, 21.409], [-10.199, 10.248, 21.409], [-9.288, 7.519, 21.409], [-8.376, 4.789, 21.409]]}, "structure_relaxed_by_DFT": {"cell_angstrom": [[0.0, 8.187, 0.0], [-8.203, 0.0, 0.0], [0.0, 0.0, 26.909]], "elements": ["Sr", "Sr", "O", "O", "O", "O", "Sr", "Sr", "O", "O", "O", "O", "Zr", "Zr", "Zr", "Zr", "O", "O", "O", "O", "Sr", "Sr", "O", "O", "O", "O", "Sr", "Sr", "O", "O", "O", "O", "Zr", "Zr", "Zr", "Zr", "O", "O", "O", "O", "Nb", "Nb", "Nb", "Nb", "Nb", "Nb", "Nb", "Nb", "Nb", "Nb", "Nb", "Nb", "Nb", "Nb", "Nb", "Nb", "Nb", "Nb", "Nb", "Nb", "Nb", "Nb", "Nb", "Nb", "Nb", "Nb", "Nb", "Nb", "Nb", "Nb", "Nb", "Nb", "Nb", "Nb", "Nb", "Nb"], "positions_angstrom": [[-2.002, 6.142, 5.512], [-6.499, 6.141, 5.531], [-3.818, 3.743, 5.502], [-3.817, 0.35, 5.502], [-0.202, 4.5, 5.5], [-0.201, 7.784, 5.501], [-5.771, 2.047, 5.718], [-1.976, 2.047, 5.717], [-7.9, 2.047, 7.051], [-6.089, 4.44, 7.231], [-6.089, 7.843, 7.231], [-3.619, 6.141, 7.321], [-8.147, 0.014, 7.489], [-8.147, 4.08, 7.488], [-4.026, 8.182, 7.489], [-4.026, 4.1, 7.489], [-4.418, 2.047, 7.766], [-1.981, 3.769, 7.832], [-1.981, 0.325, 7.832], [-0.16, 6.141, 7.92], [-6.147, 6.13, 9.519], [-2.191, 6.126, 9.45], [-7.818, 3.745, 9.604], [-7.75, 0.383, 9.62], [-4.371, 4.439, 9.597], [-4.336, 7.788, 9.59], [-1.791, 2.061, 9.645], [-5.928, 2.077, 9.755], [-3.784, 2.04, 10.997], [-1.964, 4.277, 11.089], [-1.875, 8.035, 11.055], [-7.707, 6.178, 11.69], [-3.857, 8.245, 11.546], [-8.091, 0.008, 11.64], [-8.189, 4.155, 11.597], [-3.96, 4.004, 11.632], [-0.311, 2.12, 12.483], [-6.128, 3.646, 11.874], [-5.966, 0.496, 11.925], [-4.313, 6.129, 11.966], [-5.76, 8.839, 13.984], [-4.666, 6.123, 14.005], [-3.807, 11.563, 14.564], [-8.437, 8.994, 14.344], [-7.507, 6.15, 14.087], [-6.375, 11.647, 13.942], [-2.958, 8.801, 14.532], [-10.157, 6.126, 14.319], [-9.309, 11.594, 14.262], [-4.778, 10.232, 16.668], [-3.844, 7.494, 16.632], [-2.904, 4.809, 16.657], [-7.444, 10.234, 16.597], [-6.55, 7.494, 16.566], [-5.683, 4.819, 16.574], [-10.163, 10.239, 16.689], [-9.243, 7.466, 16.66], [-8.351, 4.769, 16.588], [-5.636, 8.872, 18.996], [-4.724, 6.143, 18.996], [-3.813, 11.602, 18.996], [-8.37, 8.872, 18.996], [-7.458, 6.143, 18.996], [-6.547, 11.602, 18.996], [-2.901, 8.872, 18.996], [-10.193, 6.143, 18.996], [-9.281, 11.602, 18.996], [-4.724, 10.237, 21.327], [-3.813, 7.508, 21.327], [-2.901, 4.779, 21.327], [-7.458, 10.237, 21.327], [-6.547, 7.508, 21.327], [-5.636, 4.779, 21.327], [-10.193, 10.237, 21.327], [-9.281, 7.508, 21.327], [-8.37, 4.779, 21.327]]}, "notes_on_the_results": {"warnings": ["The ceramic's top, from which the height is taken, is at its highest O, and 0.48 Å above the bare face's. Of the atoms in its outer 1 Å, 3 of 8 O have risen by 0.14 to 0.69 Å, 1 of 4 Zr has risen by 0.13 Å and 3 of 8 O have sunk by 0.18 to 0.39 Å. The rest have kept their heights within 0.1 Å."]}, "run_times": ["search of a film's placings with PET-MAD (76 atoms): 78 s on 16 vCPUs (AMD EPYC).", "r²SCAN+rVV10 relaxation of a slab, 5 runs (36 to 76 atoms): 52 to 395 s each on 16 vCPUs (AMD EPYC, Intel Xeon).", "r²SCAN+rVV10 levels of a slab (76 atoms): 101 s on 16 vCPUs (Intel Xeon)."]}